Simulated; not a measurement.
{"formula": "AgAlBr3Cl", "space_group": "P1", "property": "relaxed structure and formation energy", "method": {"name": "r²SCAN+rVV10", "program": "dft"}, "notes": ["A learned potential took the relaxation's first steps, and DFT finished it. No distortion of lower symmetry was looked for, except any that an order of spins or orbitals brings, so the crystal may be unstable against one.", "The hull is built from a list of measured and predicted phases of these elements, in the same method. Most of those were relaxed by a learned potential and then loosely by DFT, which in a few left the potential's cell as it was.", "In our tests the cohesive energies of 22 transition metals missed by 0.4 eV per atom on average, and a compound carries its elements' errors in proportion.", "A label such as Br1 counts that element's sites, in the structure's order.", "The formation energy is relative to fcc Ag, fcc Al, solid Br₂ and Cl₂ molecules.", "Our list of phases has no other structure of this formula, so none was compared.", "r²SCAN+rVV10 puts Cu's and Ag's filled d levels too high, so such a compound's gap is typically 1 to 2 eV too narrow, and can close."], "values": {"formation_energy_eV_per_atom": -1.102, "energy_above_hull_meV_per_atom": 12, "cohesive_energy_eV_per_atom": 3.21, "band_gap_eV": 3.72, "gap_is_direct": false, "least_direct_gap_eV": 3.82, "density_g_per_cm3": 3.8, "volume_Å3_per_atom": 29.87, "magnetic_order": "none", "dimensions_of_bonding": 3, "is_polar": true, "nearest_neighbours_Å": {"Al–Cl": 2.15, "Al–Br": 2.31, "Ag–Cl": 2.62}, "neighbours": {"Ag": "1 Cl at 2.62 Å and 3 Br (2 at 2.67 and 1 at 2.69 Å) [AgClBr₃ tetrahedron, angles 104 to 120°]", "Al": "1 Cl at 2.15 Å and 3 Br (1 at 2.31 and 2 at 2.32 Å) [AlClBr₃ tetrahedron]", "Br1": "1 Al at 2.32 Å and 1 Ag at 2.67 Å (Al–Br–Ag 103°)", "Br2": "1 Al at 2.31 Å and 1 Ag at 2.69 Å (Al–Br–Ag 106°)", "Br3": "1 Al at 2.32 Å and 1 Ag at 2.67 Å (Al–Br–Ag 104°)", "Cl": "1 Al at 2.15 Å and 1 Ag at 2.62 Å (Al–Cl–Ag 110°)"}, "shortest_distances_of_other_pairs_Å": {"Ag–Al": 3.91}, "lowest_mixture_of_other_formulas": [{"formula": "AgAlBr4", "space_group": "P-42c", "share_of_atoms": 0.667, "formation_energy_eV_per_atom": -0.98, "structure_is_by_analogy": true}, {"formula": "AlCl3", "space_group": "C2/m", "share_of_atoms": 0.222, "formation_energy_eV_per_atom": -1.856, "structure_is_from": "the Materials Project"}, {"formula": "AgBr", "space_group": "Fm-3m", "share_of_atoms": 0.111, "formation_energy_eV_per_atom": -0.436, "structure_is_from": "the Materials Project"}], "energy_above_that_mixture_meV_per_atom": 12}, "structure": {"cell": {"a": 5.784, "b": 5.811, "c": 6.681, "alpha": 115.11, "beta": 114.23, "gamma": 92.19}, "sites": [["Ag", "1a", 0, 0, 0], ["Al", "1a", 0.7594, 0.2515, 0.5062], ["Br", "1a", 0.143, 0.5859, 0.7521], ["Br", "1a", 0.4401, 0.3944, 0.2753], ["Br", "1a", 0.613, 0.1591, 0.7452], ["Cl", "1a", 0.8384, 0.9053, 0.2773]], "relaxed_in": "r²SCAN+rVV10", "before_relaxation": {"source": "a calculated one from the Open Quantum Materials Database", "space_group": "P1", "cell": {"a": 6.148, "b": 6.185, "c": 6.866, "alpha": 116.75, "beta": 115.66, "gamma": 90.22}, "sites": [["Ag", "1a", 0, 0, 0], ["Al", "1a", 0.7508, 0.245, 0.497], ["Br", "1a", 0.1077, 0.5733, 0.7401], ["Br", "1a", 0.4255, 0.3645, 0.2602], ["Br", "1a", 0.6319, 0.1618, 0.7415], ["Cl", "1a", 0.8316, 0.9158, 0.2654]]}}, "notes_on_the_results": {"notes": ["Through its 3 Br and 1 Cl, Ag shares corners with 4 Al. Through its 3 Br and 1 Cl, Al shares corners with 4 Ag.", "No moments survive from a start with parallel spins.", "The band gap is indirect, from the zone-boundary point k = (0.5, 0.5, −0.5) to Γ. The least direct gap lies at Γ. Here k is in the reciprocal axes of the conventional cell."], "on_the_method": {"known_error": "On compounds with a large volume per atom in our tests, it missed measured formation enthalpies by 0.06 eV per atom and volumes by 1.7% on average. Its competing phases and elements may have used any of our builds. Put on one zero, their energies agreed within 0.13 meV per atom in nine of ten, but about one magnetic run in fifty ended in another state."}}, "run_times": {"relaxation_and_ground_state": ["The learned potential PET-MAD, first guess at the structure, which DFT may not use (6 atoms): 11 s on 4 vCPUs (Intel Xeon).", "r²SCAN+rVV10 single point (6 atoms, 4×4×4 k-mesh, spin-polarised): 15 s on 4 vCPUs (Intel Xeon).", "r²SCAN+rVV10 single point (6 atoms, 280 k-points): 9 s on 16 vCPUs (AMD EPYC).", "r²SCAN+rVV10 relaxation (6 atoms, 4×4×4 k-mesh, 8 steps): 12 s on 16 vCPUs (AMD EPYC).", "r²SCAN+rVV10 single point with band energies (6 atoms, 4×4×4 k-mesh, bands at 197 k-points): 8 s on 16 vCPUs (AMD EPYC).", "r²SCAN+rVV10 single point with band energies (6 atoms, 4×4×4 k-mesh, bands at 51 k-points): 13 s on 4 vCPUs (Intel Xeon).", "Together these used 10 vCPU-minutes."]}}